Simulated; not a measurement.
{"formula": "YbPdIn2", "space_group": "Cmcm", "property": "dilute substitutional solute", "of": {"solute": "Ir"}, "method": {"name": "r²SCAN supercell, relaxed in a fixed cell and corrected for its strain", "program": "dft", "known_error": "In pure non-magnetic metals, plain r²SCAN missed 22 measured heats of solution by 0.13 eV on average and up to 0.5, 32 changes of volume by 0.6 Å³ and up to 3.8, with transition metals' the worst, and 18 bindings with a vacancy by 0.07 eV and up to 0.2, and all three heats at saturation were 0.3 to 0.7 eV too high; no compound was checked."}, "notes": ["One atom of Ir took the place of one of Pd or In or Yb in a supercell of 48 atoms that repeats every 10.3 Å, and the atoms were relaxed in the fixed cell. Each of three unlike sites was calculated.", "The values leave out spin–orbit coupling.", "The remaining notes are on the crystal's structure and ground state.", "r²SCAN binds trivalent Yb too weakly, by about 0.6 eV for each Yb atom beyond its usual error, and divalent YbCl₂ by 0.4, in our tests against measurement. It also puts Yb's filled 4f levels too high, which narrows the gap of a compound of divalent Yb or closes it."], "caution": "The crystal's structure or ground state is in some doubt; see the notes after the results.", "structure": {"cell": {"a": 4.442, "b": 10.342, "c": 7.767}, "sites": [["Yb", "4c", 0, 0.0681, 0.25], ["Pd", "4c", 0, 0.784, 0.25], ["In", "8f", 0, 0.3576, 0.0519]], "relaxed_in": "r²SCAN", "starting_structure": "a calculated one from the Materials Project"}, "values": {"replaces": "Pd", "heat_of_solution_from_its_element_eV": -0.71, "chemical_potential_of_the_replaced_atom_for_that_heat_from_its_element_eV": -1.17, "heat_of_solution_at_saturation_eV": -0.01, "change_of_volume_Å3_per_solute_atom": -1.9}, "ground_state": {"method": "r²SCAN", "program": "dft", "energy_above_hull_meV_per_atom": 0, "magnetic_order": "none"}, "notes_on_the_results": {"notes": ["Its heat of solution on Pd is −0.71 eV, counted from fcc Ir (space group Fm-3m), so dissolving it gives off heat. That is for the growth of the host that favours the solute most, with a chemical potential, counted from the element at 0 K, of −1.17 eV for Pd, in equilibrium with solid YbIn₂ from the Materials Project. The heat would be 0.54 eV on In and 2.22 eV on Yb, in the growth that favours each. So those differences needn't be site preferences. The Ir prefers the site of Pd to that of In by 1.47 eV where the host is grown poorest in Pd, the site of Pd to that of In by 0.88 eV where it is poorest in In, and the site of Pd to that of In by 1.39 eV where it is poorest in Yb. At saturation the heat on Pd is −0.01 eV, with chemical potentials, counted from the elements at 0 K, of −0.71 eV for Ir and −1.17 eV for Pd, in equilibrium with solid YbIrIn₂ (structure by analogy). That heat depends on how stable solid YbIrIn₂ really is, for which only a predicted structure was used. With little or no cost even then, it may dissolve far beyond the dilute limit, or form a compound that isn't listed.", "With the Ir on Pd, relaxing moves the nearest atoms: 6 In by 0.01 Å inwards on average; 3 Yb by 0.07 Å inwards. The Ir ends 0.03 Å off the site, and as nearest neighbours has 6 In at 2.76 to 2.79 Å and 3 Yb at 2.89 to 3.06 Å. By the cell's stress and the host's bulk modulus, each atom of Ir would shrink the crystal by 1.9 Å³, or 8% of a mean atom's volume. The Ir has next to no moment.", "On In the Ir would change the volume by −10.5 Å³, and has 4 In at 2.72 to 3.47 Å, 3 Pd at 2.94 to 2.98 Å and 4 Yb at 3.01 Å. On Yb it would change the volume by −13.8 Å³, ends 0.52 Å off the site, and has 3 Pd at 2.87 to 3.22 Å and 6 In at 2.89 to 2.99 Å.", "No site between the atoms was calculated. Each cell was relaxed again after the Ir had been pushed 0.3 Å off its place, so that no symmetry could hold it. That gained no more than 0.02 eV. A lower form may still have been missed. Zero-point motion and the entropy of vibrations are left out.", "The remaining notes are on the crystal's structure and ground state.", "Learned potentials relaxed some other structures of this formula and put them higher, and DFT didn't calculate them, so one may still be lower.", "Spin–orbit coupling takes the ground state's density of states at the Fermi level from 0.73 to 1.71 per eV per atom. So large a change may come from a sharp peak, and is then unreliable."]}, "run_times": {"this_property": ["Choice of a supercell: 3 s on 16 vCPUs (AMD EPYC).", "r²SCAN single point, 9 runs: from 8 s (8 atoms, 864 k-points) to 6.1 min (48 atoms, 144 k-points) on 16 vCPUs, summing to 23 min.", "r²SCAN relaxation in a fixed cell, 9 runs (48 atoms, 3×3×3 k-mesh): from 42 s (4 steps) to 4.5 min (5 steps) on 16 vCPUs, summing to 17 min.", "Together these used 11 vCPU-hours.", "Its runs, timed or not, include those on the perfect crystal, but not any shared ones behind its elements' energies and its competing phases."]}}